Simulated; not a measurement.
{"formula": "Sr2Zn3Sn5", "space_group": "Ibam", "property": "electric field gradients and quadrupole couplings", "method": {"name": "r²SCAN", "program": "dft", "known_error": "In our tests on 74 crystals, 83 quadrupole couplings of various elements lay typically 10% from the measured ones, and within 25% four times in five, though small ones can be far off."}, "notes": ["The gradients are for atoms at rest. Vzz is the tensor's principal value of largest size. A coupling is the size of eQVzz/h, for the isotope's tabulated quadrupole moment Q (Stone, IAEA, INDC(NDS)-0833, 2021). A site's number counts its element's sites in the structure's order.", "Spin–orbit coupling is left out, which can move the gradients at and beside Sn. In our tests it moved some heavy elements' by next to nothing, and Bi's in Bi₂Se₃ by over half.", "The remaining notes are on the crystal's structure and ground state.", "r²SCAN puts grey tin, the reference for Sn, about 0.1 eV per atom too far below white tin, the metal (against the real difference in Mehl et al., arXiv:2010.07168). So a metal's formation energy can be about 0.1 eV too high for each Sn atom, as our fit to measured intermetallics also finds, with a wide scatter. That changes its energy above the hull only where elemental Sn is a competing phase."], "caution": "Some of these results are doubtful; see the notes after them.", "structure": {"cell": {"a": 11.007, "b": 13.884, "c": 6.841}, "sites": [["Sr", "8j", 0.2423, 0.1258, 0], ["Zn", "4a", 0, 0, 0.25], ["Zn", "8j", 0.1293, 0.3769, 0], ["Sn", "4b", 0.5, 0, 0.25], ["Sn", "8g", 0, 0.258, 0.25], ["Sn", "8j", 0.1332, 0.8871, 0]], "relaxed_in": "r²SCAN", "starting_structure": "a calculated one from the Alexandria database"}, "values": {"sites": {"Sr": {"Vzz_1e21_V_per_m2": -0.72, "asymmetry": 0.82, "isotope": "87Sr", "quadrupole_coupling_size_MHz": 5.28, "highest_NQR_line_MHz": 0.83}, "Zn1": {"Vzz_1e21_V_per_m2": -2.94, "asymmetry": 0.16, "Vzz_axis": "along a", "isotope": "67Zn", "quadrupole_coupling_size_MHz": 8.67, "highest_NQR_line_MHz": 2.59}, "Zn2": {"Vzz_1e21_V_per_m2": -2.19, "asymmetry": 0.05, "Vzz_axis": "along a (towards a neighbouring Sn)", "isotope": "67Zn", "quadrupole_coupling_size_MHz": 6.45, "highest_NQR_line_MHz": 1.93}, "Sn1": {"Vzz_1e21_V_per_m2": -15.4, "asymmetry": 0.08}, "Sn2": {"Vzz_1e21_V_per_m2": -16.6, "asymmetry": 0.08}, "Sn3": {"Vzz_1e21_V_per_m2": -11.5, "asymmetry": 0.79}}}, "ground_state": {"method": "r²SCAN", "program": "dft", "energy_above_hull_meV_per_atom": 57, "magnetic_order": "none"}, "notes_on_the_results": {"notes": ["At Sr, Sn1, Sn2 and Sn3, a coarser mesh of k-points may change the gradient by up to a quarter, or by 0.04 × 10²¹ V/m² where it is small.", "Where the asymmetry is near 1, Vzz's sign and axis say little."]}, "run_times": {"this_property": ["r²SCAN single point with electric field gradients, 2 runs (20 atoms): 11 s (192 k-points) and 21 s (360 k-points) on 16 vCPUs (AMD EPYC)."]}}